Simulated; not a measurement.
{"formula": "Fe3Co2", "space_group": "P4/mmm", "property": "optical response and colour of a metal", "method": {"name": "r²SCAN", "program": "dft", "known_error": "In our tests on 21 metals, its reflectance near 633 nm missed the measured one by 4 percentage points in the median, but by 19 to 28 in copper, TiN and AuAl₂, and in an earlier test by 38 in VN."}, "notes": ["The spectrum is that of independent particles, without local fields or spin–orbit coupling. The free electrons' damping isn't calculated, but taken as 0.1 eV. The transitions between bands are smeared by 0.1 eV, and their lifetimes, which would smooth peaks and dips, are left out.", "A reflectance is a flat surface's at normal incidence, and the colour is that of its mirror reflection in daylight. They and ε are means over polarisations. The film is free-standing and has that mean ε, and the sunlight is AM1.5G. The sphere is far smaller than the wavelength, and a value for a range is a mean over photon energy. The dip is the lowest clear local minimum from 390 to 750 nm, and its place is only rough.", "These are the figures of the magnetic order that is given, and can change much with that order. The plasma energy and colour can be far off if the moments are false.", "The lowest plasmon is taken as the first energy at which ε₁ rises through zero with an ε₂ under 2, or under 5 if that zero is sharp. The strongest peak of energy loss can lie far higher. Over 8 eV ε₁ often grazes zero, so the plasmon can be many eV wide, and another zero could have counted. Its energy hasn't been tested against measurement.", "The remaining notes are on the crystal's structure and ground state.", "r²SCAN puts the magnetic metals Cr, Fe and Co too low in energy beside many of their compounds, so one that has been made can seem unstable, most of all where that element is among its competing phases.", "r²SCAN can give a metal moments that are too large, or that the real one lacks, and can choose the wrong order."], "caution": "The crystal's structure or ground state is in some doubt; see the notes after the results.", "structure": {"cell": {"a": 2.836, "c": 14.26}, "sites": [["Fe", "1a", 0, 0, 0], ["Fe", "1d", 0.5, 0.5, 0.5], ["Fe", "2g", 0, 0, 0.1996], ["Fe", "2g", 0, 0, 0.398], ["Co", "2h", 0.5, 0.5, 0.0994], ["Co", "2h", 0.5, 0.5, 0.2979]], "relaxed_in": "r²SCAN", "starting_structure": "a guess, made by putting other elements into another crystal's structure, and relaxing or resizing it with learned potentials"}, "values": {"unscreened_plasma_energy_of_free_electrons_eV": 6.41, "least_unscreened_plasma_energy_over_polarisations_eV": 6.32, "polarisation_of_plasmon_and_onset": "none, as they are those of the mean ε", "lowest_plasmon_eV": 8.88, "interband_onset_eV": null, "reflectance_percent": {"450 nm": 51, "550 nm": 52, "633 nm": 53, "650 nm": 53}, "permittivity_at_633_nm": {"ε1": -0.36, "ε2": 19}, "dip_in_reflectance": {"wavelength_nm": 490, "reflectance_percent": 51}, "interband_ε2": {"0.5 eV": 30, "0.75 eV": 26, "1 eV": 19, "1.25 eV": 18, "1.5 eV": 22, "2 eV": 18, "3 eV": 18, "5 eV": 4.9}, "plasmonic_quality_−ε1/ε2_at_633_nm": 0.02, "colour_CIELAB": {"L*": 77, "a*": 1, "b*": 1, "C*": 1}, "sunlight_absorbed_by_an_opaque_piece_percent": 38, "daylight_through_a_10_nm_film_percent": 24, "width_of_hyperbolic_range_eV": 0.0, "absorption_of_a_small_sphere_in_water_um2_per_um3": {"400 to 700 nm": 14, "700 to 1350 nm": 6.0}, "mean_interband_ε2_from_800_to_2500_nm": 22}, "ground_state": {"method": "r²SCAN", "program": "dft", "energy_above_hull_meV_per_atom": 4, "magnetic_order": "ferromagnetic"}, "notes_on_the_results": {"notes": ["The free electrons' plasma energy is 6.41 eV (6.5 across c and 6.3 along c). The mean ε₁ first rises through zero at 2.02 eV, but with an ε₂ of 19 that is too damped to count as a plasmon. The lowest zero that is sharp, or has little loss, is the plasmon at 8.88 eV.", "Up to 8 eV, the mean ε₂ of the transitions between bands has local peaks of 22 at 1.5 eV and 6.8 at 7.5 eV. It is already over 1 at 0.3 eV, the lowest energy that is looked at, so no onset is given. A clear window, in which it stays under 1 just above the plasmon, is looked for only where the plasmon lies under 5 eV.", "The absorption of a small sphere of it in water has no strong, clear peak between 0.5 and 5 eV, but rises to 97 μm² per μm³ by 5 eV. The sphere's plasmon needs ε₁ near −3.5 and a small ε₂.", "From 1.96 eV to 2.17 eV, ε₁ is negative for one polarisation and positive for another. But to count as hyperbolic it has to be larger in size than ε₂ in both, and no such range is 0.05 eV wide. Within that stretch it comes nearest at 2.04 eV, where ε is 0.51 + 19i across c and −0.85 + 18i along c.", "The remaining notes are on the crystal's structure and ground state.", "The crystal's relaxation moved far from the starting structure."]}, "run_times": {"this_property": ["r²SCAN single point with independent-particle optics (10 atoms, 864 k-points, 432-point k-mesh for the optics, 188 bands, k·p interpolation between the k-points, spin-polarised): 96 s on 16 vCPUs (AMD EPYC)."]}}